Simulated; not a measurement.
{"formula": "SrAg2ScF8", "space_group": "P-1", "property": "relaxed structure and formation energy", "method": {"name": "r²SCAN", "program": "dft", "known_error": "On oxides and halides in our tests, it missed measured formation enthalpies by 0.07 eV per atom and volumes by 1% on average. Its competing phases and elements may have used any of our builds. Put on one zero, their energies agreed within 0.13 meV per atom in nine of ten, but about one magnetic run in fifty ended in another state."}, "notes": ["The hull is built from a list of measured and predicted phases of these elements, in the same method. Most of those were relaxed by a learned potential and then loosely by DFT, which in a few left the potential's cell as it was.", "In our tests the cohesive energies of 22 transition metals missed by 0.4 eV per atom on average, and a compound carries its elements' errors in proportion.", "A label such as F1 counts that element's sites, in the structure's order.", "Our list of phases has no other structure of this formula, so none was compared.", "Its gap is called direct or indirect in the zone of the magnetic cell, which is twice as large as the crystal's primitive cell and folds its bands.", "r²SCAN can choose the wrong magnetic order, or give one to a crystal that really has none."], "caution": "Some of these results are doubtful; see the notes after them.", "values": {"formation_energy_eV_per_atom": -2.957, "energy_above_hull_meV_per_atom": 63, "cohesive_energy_eV_per_atom": 4.51, "band_gap_eV": 0.24, "gap_is_direct": false, "least_direct_gap_eV": 0.3, "density_g_per_cm3": 4.89, "volume_Å3_per_atom": 14.17, "magnetic_order": "antiferromagnetic", "kind_of_order_is_decided_in_this_method": false, "net_moment_μB_per_formula_unit": 0.0, "dimensions_of_bonding": 3, "is_polar": false, "nearest_neighbours_Å": {"Sc–F": 2.03, "Ag–F": 2.23, "Sr–F": 2.45}, "neighbours": {"Ag": "8 F at 2.23 to 2.80 Å [distorted AgF₈ cube]", "Sr": "8 F at 2.45 to 2.68 Å [distorted SrF₈ cube]", "Sc": "6 F (4 at 2.03 and 2 at 2.08 Å) [ScF₆ octahedron, angles 79 to 101°]", "F1": "1 Sc at 2.03 Å, 1 Sr at 2.46 Å and 2 Ag at 2.49 and 2.71 Å", "F2": "1 Sc at 2.03 Å, 2 Ag at 2.45 and 2.80 Å and 1 Sr at 2.47 Å", "F3": "1 Sc at 2.08 Å and 2 Ag at 2.27 and 2.40 Å", "F4": "2 Ag at 2.23 and 2.34 Å and 2 Sr at 2.45 and 2.68 Å"}, "shortest_distances_of_other_pairs_Å": {"Ag–Ag": 3.58, "Sr–Sc": 3.66, "Ag–Sc": 3.7, "Ag–Sr": 3.8}, "lowest_mixture_of_other_formulas": [{"formula": "Sr2ScF7", "space_group": "P2_1/c", "share_of_atoms": 0.417, "formation_energy_eV_per_atom": -4.275, "structure_is_from": "the Materials Project"}, {"formula": "Ag2ScF5", "space_group": "Pnma", "share_of_atoms": 0.333, "formation_energy_eV_per_atom": -2.72, "structure_is_by_analogy": true}, {"formula": "AgF2", "space_group": "Pbca", "share_of_atoms": 0.25, "formation_energy_eV_per_atom": -1.328, "structure_is_from": "the Materials Project"}], "energy_above_that_mixture_meV_per_atom": 63}, "structure": {"cell": {"a": 4.282, "b": 5.443, "c": 7.325, "alpha": 91.36, "beta": 89.89, "gamma": 95.05}, "sites": [["Ag", "2i", 0.4892, 0.4977, 0.744], ["Sr", "1a", 0, 0, 0], ["Sc", "1b", 0, 0, 0.5], ["F", "2i", 0.0722, 0.7738, 0.2818], ["F", "2i", 0.0707, 0.7727, 0.7096], ["F", "2i", 0.4171, 0.2258, 0.5052], ["F", "2i", 0.4967, 0.2609, 0.0057]], "relaxed_in": "r²SCAN", "before_relaxation": {"source": "a calculated one from the Alexandria database", "space_group": "P-1", "cell": {"a": 4.712, "b": 5.536, "c": 7.284, "alpha": 91.84, "beta": 90.15, "gamma": 94.12}, "sites": [["Ag", "2i", 0.4852, 0.4964, 0.7439], ["Sr", "1a", 0, 0, 0], ["Sc", "1b", 0, 0, 0.5], ["F", "2i", 0.1229, 0.7915, 0.2821], ["F", "2i", 0.1278, 0.7949, 0.7086], ["F", "2i", 0.3578, 0.2408, 0.5036], ["F", "2i", 0.4359, 0.2646, 0.0063]]}}, "notes_on_the_results": {"notes": ["DFT reaches this structure both by itself and after a learned potential has taken the relaxation's first steps. No distortion of lower symmetry was looked for, except any that an order of spins or orbitals brings, so the crystal may be unstable against one.", "The lowest orders that were compared lie within 1 meV per magnetic atom of each other, so in this method the crystal would order only below about 10 K, if at all, unless other pairs of spins couple more strongly.", "Through its 8 F, Ag shares edges with 4 Ag, 4 Sr and 2 Sc, and corners with 2 Sc. Through its 8 F, Sr shares edges with 8 Ag, 2 Sr and 2 Sc. Through its 6 F, Sc shares edges with 4 Ag and 2 Sr, and corners with 4 Ag.", "The formation energy is relative to fcc Ag, fcc Sr (ferromagnetic in r²SCAN, unlike the real metal; the moments lower that metal by about 8 meV per Sr atom), hcp Sc (ferromagnetic in r²SCAN, unlike the real metal; the moments lower that metal by about 40 meV per Sc atom) and F₂ molecules.", "The magnetic order is undecided, since the lowest states are too close to rank with confidence.", "The gap depends on the order: in r²SCAN and on the same k-points, another state, with a net moment of 1.0 μB per formula unit, has a gap that is 0.11 eV narrower.", "Without a U, the gap in r²SCAN of a compound with moments on an open d shell can be several times too narrow."]}, "run_times": {"relaxation_and_ground_state": ["The learned potential PET-MAD, first guess at the structure, which DFT may not use (12 atoms): 10 s on 4 vCPUs (AMD EPYC).", "r²SCAN single point, 3 runs (12 atoms): from 13 s (112 k-points, light settings) to 14 s (48 k-points, spin-polarised) on 4 vCPUs (AMD EPYC), summing to 41 s.", "r²SCAN single point, 30 runs (spin-polarised): from 9 s (12 atoms, 112 k-points, light settings) to 33 s (48 atoms, 32 k-points, light settings) on 16 vCPUs (AMD EPYC), summing to 7.7 min.", "r²SCAN relaxation, 7 runs (spin-polarised): from 9 s (12 atoms, 64 k-points, 2 steps) to 70 s (24 atoms, 54 k-points, 14 steps) on 16 vCPUs (AMD EPYC), summing to 3.2 min.", "r²SCAN single point, 3 runs (24 atoms, spin-polarised, light settings): from 17 s (60 k-points) to 39 s (56 k-points) on 16 vCPUs (AMD EPYC), summing to 91 s.", "r²SCAN single point with band energies, 3 runs (24 atoms, 120 k-points, spin-polarised): from 32 s (bands at 15 k-points) to 56 s (bands at 208 k-points) on 16 vCPUs (AMD EPYC), summing to 2.2 min.", "Together these used 4.0 vCPU-hours."]}}